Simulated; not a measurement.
{"film": "amorphous In–Ga oxide (In:Ga = 1:1)", "defect": "an oxygen vacancy", "method": "Plane-wave PAW DFT in VASP 6.6.1, with the potentials In_d, Ga_d_GW, Zn, O and H, at 450 eV, in a periodic amorphous cell of about 72 metal atoms, made self-consistent at the one k-point (¼, ¼, ¼). Each run begins with a rough one in PBEsol, which in a charged cell gives a BRMIX warning, as it starts from neutral atoms. Every run is a single point at a structure that r²SCAN relaxed in our DFT code, in a cell that a learned potential had quenched. A defect's structure is a minimum from a search about one site. It needn't be the lowest there, nor its charge the stable one. The cell has one defect for about 100 O, and a uniform background cancels any charge. Its O are matched to the perfect film's by the least movement, which also names any vacant site, and a distance from the defect is from the nearest of that site and its H. r²SCAN and LAK are meta-GGAs, and HSE06 is a screened hybrid. A hyperfine coupling, as ESR or ENDOR sees it, is between the cell's one unpaired electron and a nucleus, with the atoms at rest, scalar relativity and no spin–orbit coupling. It has an isotropic (Fermi contact) part and a dipolar one, and its principal values include both. The core's polarisation is included for O, and left out for the metals. The nuclear g-factors are 5.586 for ¹H, −0.758 for ¹⁷O, 1.231 for ¹¹⁵In, 1.344 for ⁶⁹Ga and 0.350 for ⁶⁷Zn, from PySCF's table. An atom's spin is that within its own sphere, so the atoms' spins add up to less than one, and H's small sphere holds only about 37% of a neutral H atom's. The spread is the share of the atoms over which the spin lies, by the participation ratio of their spins' sizes. The pattern's standard deviation is that in field of all the ESR lines together, resolved splittings included, from the couplings of all the cell's In, Ga and H, taken as those isotopes, over all directions, at a g of 2 and in a much greater field. It isn't one line's width, and where one nucleus gives most of it, ESR may see separate lines. In, Ga and Zn count as bonded to O within 2.65, 2.35 and 2.5 Å, and to H within 2.45, 2.2 and 2.25, and H to O within 1.3.", "film's_making": "The film is modelled by 8 cubic, periodic and stoichiometric cells of 180 atoms, with no surface and no hydrogen of their own. A learned potential cooled each from a melt, at 10 K/ps from 1,900 to 700 K, at no pressure. r²SCAN relaxed the cells to zero pressure, though a cube keeps a shear stress of about 1 GPa, and aged them: it put a vacancy (neutral, and +2) or a proton at each O, or a hydride beside each metal atom, relaxed, undid that and relaxed again, and kept any form that was over 0.04 eV lower with no O–O or metal–metal bond. A wider search can still find lower ones. A sputtered or ALD film isn't made so, and its structure may differ.", "known_errors": "Such a form is almost never the stable one, and many sites have none. Of about 2,100, 99% lay over the mean of the two neighbouring charges in HSE06, and a neutral H atom by 1.7 to 3.2 eV. In eight small radicals in r²SCAN, each element's largest principal values were on average within 3% of those of PySCF with all electrons. In another, whose spin lies in a p orbital of O, r²SCAN's isotropic part there was 50% too large, and HSE06's 4%. At a Zn with spin in its d shell, the core's term that is left out can exceed the isotropic coupling. In six defects' cells in r²SCAN, four k-points moved the largest isotropic coupling by at most 3%, though in three the gap closed, so a larger cell, which wasn't tried, might not hold the electron so. LAK's and HSE06's values are at r²SCAN's structure, and would differ at their own. No second code has repeated a film.", "lab_check": "Against the largest principal values at ten nuclei, of interstitial Zn in ZnSe, H in CaF₂, muonium in MgO and the radicals ZnH, GaO and InO, HSE06's median miss was 5%, with eight within 30%, which passes our bars of 15% and three quarters. r²SCAN's was 5%, and LAK's 6%. But the only Ga and In among them, in GaO and InO, were 46 and 68% too small in HSE06, 30 and 44% in r²SCAN, and 10 and 12% in LAK. We found no measured coupling of a vacancy, or in a film.", "series": "Hyperfine couplings: oxygen vacancies in amorphous In–Ga oxide (In:Ga = 1:1)", "cell": {"name": "cell 3, site 111", "atoms_with_no_defect": "In36 Ga36 O108", "side_Å": 13.2, "film's_density_g/cm³": 6.02}, "charge": "+1", "metals_about_the_vacant_site_in_the_perfect_film": "InGa2", "atoms_within_4_Å_of_the_defect_or_described_below,_by_their_numbers_in_this_cell,_xyz_in_Å": "the vacant site: 0.00 0.00 0.00; Ga 66: -0.41 -1.71 0.26; Ga 54: 0.33 0.54 -1.76; In 13: -1.17 1.01 1.77; O 165: -1.21 -1.03 1.85; O 131: 2.08 -0.08 -1.52; O 113: -2.55 0.68 0.11; O 167: 0.83 2.29 -1.65; O 83: 0.81 -2.54 1.34; O 79: -1.58 -2.56 -0.82; O 173: -0.86 0.00 -3.00; O 152: -1.22 2.87 0.59; O 94: 0.45 1.49 2.93; O 164: 2.65 2.11 0.72; In 10: 0.82 3.40 0.09; Ga 44: 3.34 1.12 -0.68; Ga 52: -2.81 2.44 -0.48; In 31: 2.69 -1.99 -1.91; Ga 59: 0.00 -2.40 3.03; Ga 39: -3.87 -0.56 -0.21; In 27: -0.15 0.43 -5.06", "about_this_form": ["A wider search in r²SCAN has since found a lower form at this site and charge."], "electrons": "one more than O²⁻, OH⁻, H⁻ and H₂ need", "spin's_spread": {"r²SCAN": 0.05, "LAK": 0.052, "HSE06": 0.045}, "atom_with_the_most_spin_in_its_sphere": {"r²SCAN": "Ga 66", "LAK": "Ga 66", "HSE06": "Ga 66"}, "nuclei,_which_are_any_H_and_the_atoms_with_the_most_spin_or_contact_density": [{"nucleus": "⁶⁹Ga of atom 66", "neighbours": "O at 1.81, 1.83 and 1.90 Å; nearest metal Ga at 2.88 Å", "from_the_defect_Å": 1.77, "in_the_perfect_film": "O at 1.81, 1.82, 1.84 and 1.97 Å; nearest metal Ga at 2.84 Å", "moved_from_there_Å": 0.21, "spin_in_s,_p_and_d": {"r²SCAN": "0.057 0.081 0.012", "LAK": "0.056 0.078 0.012", "HSE06": "0.058 0.084 0.014"}, "isotropic_coupling_MHz": {"r²SCAN": 1076, "LAK": 1078, "HSE06": 1075}, "principal_values_MHz": {"r²SCAN": [1019, 1025, 1185], "LAK": [1017, 1022, 1194], "HSE06": [1016, 1021, 1187]}}, {"nucleus": "⁶⁹Ga of atom 54", "neighbours": "O at 1.81, 1.82 and 1.87 Å; nearest metal Ga at 3.12 Å", "from_the_defect_Å": 1.87, "in_the_perfect_film": "O at 1.83, 1.84, 1.84 and 1.89 Å; nearest metal Ga at 3.15 Å", "moved_from_there_Å": 0.13, "spin_in_s,_p_and_d": {"r²SCAN": "0.028 0.048 0.014", "LAK": "0.026 0.045 0.013", "HSE06": "0.028 0.051 0.015"}, "isotropic_coupling_MHz": {"r²SCAN": 517, "LAK": 494, "HSE06": 508}, "principal_values_MHz": {"r²SCAN": [477, 484, 591], "LAK": [451, 457, 574], "HSE06": [467, 473, 584]}}, {"nucleus": "¹⁷O of atom 131", "neighbours_(and_how_many_O_each_metal_has)": "Ga at 1.87 Å (3 O), Ga at 1.94 Å (4 O), In at 2.04 Å (4 O)", "from_the_defect_Å": 2.58, "in_the_perfect_film": "Ga at 1.89 Å (4 O), Ga at 1.90 Å (4 O), In at 2.03 Å (5 O)", "moved_from_there_Å": 0.25, "spin_in_s,_p_and_d": {"r²SCAN": "0.006 0.058 0.000", "LAK": "0.007 0.063 0.000", "HSE06": "0.007 0.053 0.000"}, "isotropic_coupling_MHz": {"r²SCAN": -56.2, "LAK": -58.7, "HSE06": -56.5}, "principal_values_MHz": {"r²SCAN": [-44.4, -44.7, -79.6], "LAK": [-46.8, -47.0, -82.4], "HSE06": [-45.2, -45.5, -78.7]}}, {"nucleus": "¹⁷O of atom 79", "neighbours_(and_how_many_O_each_metal_has)": "Ga at 1.81 Å (3 O), Ga at 1.96 Å (5 O), In at 2.19 Å (5 O)", "from_the_defect_Å": 3.11, "in_the_perfect_film": "Ga at 1.81 Å (4 O), Ga at 1.95 Å (5 O), In at 2.19 Å (5 O)", "moved_from_there_Å": 0.14, "spin_in_s,_p_and_d": {"r²SCAN": "0.004 0.047 0.000", "LAK": "0.004 0.050 0.000", "HSE06": "0.004 0.045 0.000"}, "isotropic_coupling_MHz": {"r²SCAN": -36.9, "LAK": -38.9, "HSE06": -35.9}, "principal_values_MHz": {"r²SCAN": [-26.9, -27.4, -56.3], "LAK": [-29.1, -29.5, -58.1], "HSE06": [-26.2, -26.7, -54.6]}}, {"nucleus": "¹¹⁵In of atom 27", "neighbours": "O at 2.11, 2.17, 2.20, 2.22, 2.22 and 2.22 Å; nearest metal Ga at 3.02 Å", "from_the_defect_Å": 5.08, "in_the_perfect_film": "O at 2.09, 2.16, 2.17, 2.20, 2.27 and 2.39 Å; nearest metal Ga at 3.02 Å", "moved_from_there_Å": 0.07, "spin_in_s,_p_and_d": {"r²SCAN": "0.002 0.001 0.001", "LAK": "0.002 0.001 0.001", "HSE06": "0.002 0.001 0.001"}, "isotropic_coupling_MHz": {"r²SCAN": 53.2, "LAK": 43.9, "HSE06": 45.4}, "principal_values_MHz": {"r²SCAN": [51.1, 51.3, 57.2], "LAK": [41.7, 41.8, 48.3], "HSE06": [43.5, 43.5, 49.3]}}, {"nucleus": "¹¹⁵In of atom 13", "neighbours": "O at 2.05, 2.05, 2.12, 2.19 and 2.20 Å; nearest metal Ga at 3.13 Å", "from_the_defect_Å": 2.35, "in_the_perfect_film": "O at 2.07, 2.09, 2.18, 2.18, 2.21 and 2.22 Å; nearest metal Ga at 2.97 Å", "moved_from_there_Å": 0.18, "spin_in_s,_p_and_d": {"r²SCAN": "-0.001 0.000 0.002", "LAK": "-0.002 -0.001 0.003", "HSE06": "-0.001 0.000 0.002"}, "isotropic_coupling_MHz": {"r²SCAN": -27.0, "LAK": -41.1, "HSE06": -20.0}, "principal_values_MHz": {"r²SCAN": [-21.2, -29.6, -30.3], "LAK": [-35.2, -43.5, -44.6], "HSE06": [-13.1, -23.0, -23.9]}}], "ESR_pattern's_standard_deviation_mT": {"whole": {"r²SCAN": 48.5, "LAK": 48.1, "HSE06": 48.1}, "without_the_nucleus_that_adds_most": {"r²SCAN": 22.3, "LAK": 21.2, "HSE06": 21.6}}, "run_times": ["r²SCAN single point with spin, and hyperfine couplings, in VASP (179 atoms): 2,116 s on 16 vCPUs (Intel Xeon).", "LAK single point with spin, and hyperfine couplings, in VASP (179 atoms): 2,332 s on 16 vCPUs (AMD EPYC).", "HSE06 single point with spin, and hyperfine couplings, in VASP (179 atoms): 2,681 s on 32 vCPUs (Intel Xeon)."]}